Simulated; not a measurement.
{"formula": "Cs3EuF6", "space_group": "R-3m", "property": "electric field gradients and quadrupole couplings", "method": {"name": "r²SCAN", "program": "dft", "known_error": "In our tests on 74 crystals, none a known magnet or with a U, 83 quadrupole couplings lay typically 10% from the measured ones, but small ones can be far off, and in four salts with nearly degenerate d orbitals Fe's Mössbauer splittings were mostly 1.6 to 3 times too large."}, "notes": ["The gradients are for atoms at rest. Vzz is the tensor's principal value of largest size. A coupling is the size of eQVzz/h, for the isotope's tabulated quadrupole moment Q (Stone, IAEA, INDC(NDS)-0833, 2021). A site's number counts its element's sites in the structure's order.", "Spin–orbit coupling is left out, which can move the gradients at and beside Eu. In our tests it moved some heavy elements' by next to nothing, and Bi's in Bi₂Se₃ by over half.", "The gradients are those of the magnetic state, whose order, uneven filling of the orbitals or slight distortion can give a site a gradient or an asymmetry that the structure's symmetry forbids. Where it makes a site's atoms differ, the largest is given. An NQR line leaves out the hyperfine field of that order, which would split it.", "The remaining notes are on the crystal's structure and ground state.", "r²SCAN puts Eu's filled 4f levels too high, which narrows the gap of a compound of divalent Eu or closes it, and its volume can be 5% too small. It also binds trivalent Eu too weakly, by about 0.6 eV for each Eu atom beyond its usual error, in our test against measurement.", "Beside the open 4f shell of trivalent Ce, Eu or Yb, the gap in r²SCAN usually opens at the 4f levels, and was 4 to 8 times too narrow in our tests on five oxides.", "r²SCAN can choose the wrong magnetic order, or give one to a crystal that really has none."], "caution": "Some of these results are doubtful; see the notes after them.", "structure": {"cell": {"a": 6.747, "c": 19.846}, "sites": [["Cs", "3a", 0, 0, 0], ["Cs", "6c", 0, 0, 0.2187], ["Eu", "3b", 0, 0, 0.5], ["F", "18h", 0.1608, 0.8392, 0.5603]], "relaxed_in": "r²SCAN", "starting_structure": "a guess, made by putting other elements into another crystal's structure, and relaxing or resizing it with learned potentials"}, "values": {"sites": {"Cs1": {"Vzz_1e21_V_per_m2": -15.4, "asymmetry": 0.0, "Vzz_axis": "along c", "isotope": "133Cs", "quadrupole_coupling_size_MHz": 1.27, "highest_NQR_line_MHz": 0.273}, "Cs2": {"Vzz_1e21_V_per_m2": 1.94, "asymmetry": 0.0, "Vzz_axis": "along c", "isotope": "133Cs", "quadrupole_coupling_size_MHz": 0.161, "highest_NQR_line_MHz": 0.034}, "Eu": {"Vzz_1e21_V_per_m2": null}, "F": {"Vzz_1e21_V_per_m2": 0.53, "asymmetry": 0.96}}}, "ground_state": {"method": "r²SCAN", "program": "dft", "energy_above_hull_meV_per_atom": 20, "magnetic_order": "ferromagnetic", "kind_of_order_is_decided_in_this_method": false}, "notes_on_the_results": {"notes": ["In 10²¹ V/m², Vzz comes out as +7.76 (asymmetry 0.00) at Eu. That isn't given as a value, since the f shell isn't half full, and this calculation can't be relied on for which of its orbitals are filled.", "Where the asymmetry is near 1, Vzz's sign and axis say little.", "The remaining notes are on the crystal's structure and ground state.", "The crystal's relaxation moved far from the starting structure.", "The crystal's relaxation began in space group Fm-3m with 10 atoms in the primitive cell, and didn't keep that symmetry.", "The crystal lies 20 meV per atom above another structure of this formula, one built by analogy in space group P2_1/c.", "Its Eu has a moment of about 6 μB, which marks it as trivalent, or nearly so. The real trivalent ion has no moment in its ground state, since its orbital moment, which is left out here, cancels its spin. r²SCAN also puts its one empty majority-spin 4f level at or just above the Fermi level, which closes any real gap or makes it far too narrow.", "The magnetic order is undecided, since the lowest states are too close to rank with confidence."]}, "run_times": {"this_property": ["r²SCAN single point with electric field gradients (10 atoms, 200 k-points, spin-polarised): 31 s on 4 vCPUs (AMD EPYC)."]}}